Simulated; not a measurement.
{"formula": "Fe2C", "space_group": "Pbcn", "property": "magnetic ground state among collinear orders", "method": {"name": "r²SCAN", "program": "dft", "known_error": "On metals of V to Ni other than oxides and halides in our tests, it told rightly whether a magnet has a net moment or is an antiferromagnet in 82 of 96, made strong magnets' net moments 14% too large on average, and gave moments to 13 of 22 that have no magnetic order. Its competing phases and elements may have used any of our builds. Put on one zero, their energies agreed within 0.13 meV per atom in nine of ten, but about one magnetic run in fifty ended in another state."}, "notes": ["The moments are spins alone, and a site's is that within a sphere whose radius is about 0.4 of its atom's shortest bond.", "Moments that are too large can reverse the polarisation's sign, as they do in iron.", "r²SCAN puts the magnetic metals Cr, Fe and Co too low in energy beside many of their compounds, so one that has been made can seem unstable, most of all where that element is among its competing phases.", "In our tests r²SCAN made most magnetic metals' net moments too large, a few by over half. A weak moment can be several times too large, and even a large one may not be real."], "caution": "Some of these results are doubtful; see the notes after them.", "structure": {"cell": {"a": 4.208, "b": 5.544, "c": 4.876}, "sites": [["Fe", "8d", 0.253, 0.1162, 0.0786], ["C", "4c", 0, 0.8661, 0.25]], "relaxed_in": "r²SCAN", "starting_structure": "a calculated one from the Alexandria database"}, "values": {"magnetic_order": "ferromagnetic", "kind_of_order_is_decided_in_this_method": true, "net_moment_μB_per_formula_unit": 3.92, "magnetisation_T": 1.61, "site_moments_μB": {"Fe": 1.97, "C": -0.16}, "spin_polarisation_at_fermi_level_percent": -71, "list_of_orders": [{"order": "parallel spins", "energy_meV_per_magnetic_atom": 0}, {"order": "spins opposed in none of the Fe–Fe pairs at 2.56 Å, half at 2.67 Å and none at 2.69 Å", "energy_meV_per_magnetic_atom": 31}, {"order": "spins opposed in none of the Fe–Fe pairs at 2.56 Å, none at 2.67 Å and all at 2.69 Å", "energy_meV_per_magnetic_atom": 62}, {"order": "spins opposed in none of the Fe–Fe pairs at 2.56 Å, all at 2.67 Å and none at 2.69 Å", "energy_meV_per_magnetic_atom": 63}, {"order": "spins opposed in all of the Fe–Fe pairs at 2.56 Å, all at 2.67 Å and half at 2.69 Å", "energy_meV_per_magnetic_atom": 130}]}, "measured": ["Measured on Fe2C (χ, C2/c): saturation moment per atom 1.17 μB.", "Measured on Fe2C (ε): saturation moment per atom 1.15 μB."], "ground_state": {"method": "r²SCAN", "program": "dft", "energy_above_hull_meV_per_atom": 197}, "notes_on_the_results": {"notes": ["By their coarse meshes of k-points, the list's energies can be several meV off.", "The polarisation is averaged over about 0.1 eV, and is negative since it favours the minority spin.", "This is the lowest state found from 17 collinear starts. The list's distances and energies, per Fe, are from rougher runs with fewer k-points, on the structure relaxed from parallel spins. With the two compared states relaxed and with the full k-points, the best other state of short period (spins opposed in none of the pairs at 2.56 Å, all at 2.67 Å and none at 2.69 Å) lies 43 meV per Fe higher. An order that turns over less often, as with two layers up and two down, or unevenly, as with one spin in four, lies closer to parallel spins, at +22 meV per Fe with the full k-points, but isn't counted as the best other state. The list leaves out further states, from +76 up.", "The best other state, which lay at +63 meV per Fe in the rougher runs, has relaxed into a structure that differs from the ground state's by a strain of up to 3.2% and shifts of up to 0.03 Å. A start with parallel spins that is relaxed from there reaches no clearly lower form."]}}